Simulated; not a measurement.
{"formula": "MgPt7Sn2P2", "space_group": "I4/mmm", "property": "relaxed structure and formation energy", "method": {"name": "r²SCAN", "program": "our DFT code", "known_error": "On alloys and other crystals with few anions or none in our tests, it missed measured formation enthalpies by 0.05 eV per atom and volumes by 1.5% on average. Its competing phases and elements may have used any of our builds. Put on one zero, their energies agreed within 0.13 meV per atom in nine of ten, but about one magnetic run in fifty ended in another state."}, "notes": ["A learned potential took the relaxation's first steps, and DFT finished it. No distortion of lower symmetry was looked for, except any that an order of spins or orbitals brings, so the crystal may be unstable against one.", "The values with spin–orbit coupling rest on a further run, with no atom moved. All the others leave it out. In our tests on six compounds, our DFT code and VASP differed by 0.01 eV per atom on average in the coupling's effect on the formation energy.", "The hull is built from a list of measured and predicted phases of these elements, in the same method. Most of those were relaxed by a learned potential and then loosely by DFT, which in a few left the potential's cell as it was.", "In our tests the cohesive energies of 22 transition metals missed by 0.4 eV per atom on average, and a compound carries its elements' errors in proportion.", "The states at the Fermi level are averaged over about 0.1 eV.", "A label such as Pt1 counts that element's sites, in the structure's order.", "Our list of phases has no other structure of this formula, so none was compared.", "r²SCAN puts grey tin, the reference for Sn, about 0.1 eV per atom too far below white tin, the metal (against the real difference in Mehl et al., arXiv:2010.07168). So a metal's formation energy can be about 0.1 eV too high for each Sn atom, as our fit to measured intermetallics also finds, with a wide scatter. That changes its energy above the hull only where elemental Sn is a competing phase."], "structure": {"cell": {"a": 3.858, "c": 29.507}, "sites": [["Mg", "2a", 0, 0, 0], ["Pt", "2b", 0, 0, 0.5], ["Pt", "4e", 0, 0, 0.3065], ["Pt", "8g", 0, 0.5, 0.0708], ["Sn", "4e", 0, 0, 0.2121], ["P", "4e", 0, 0, 0.3846]], "relaxed_in": "r²SCAN", "before_relaxation": {"source": "a calculated one from the Alexandria database", "space_group": "I4/mmm", "cell": {"a": 3.892, "c": 29.699}, "sites": [["Mg", "2a", 0, 0, 0], ["Pt", "2b", 0, 0, 0.5], ["Pt", "4e", 0, 0, 0.3067], ["Pt", "8g", 0, 0.5, 0.0709], ["Sn", "4e", 0, 0, 0.2119], ["P", "4e", 0, 0, 0.3848]]}}, "values": {"formation_energy_eV_per_atom": -0.601, "energy_above_hull_meV_per_atom": 60, "cohesive_energy_eV_per_atom": 5.16, "band_gap_eV": 0.0, "states_at_fermi_level_per_eV_per_atom": 0.49, "unenhanced_sommerfeld_coefficient_mJ_per_K2_per_mol_of_atoms": 1.15, "density_g_per_cm3": 12.77, "volume_Å3_per_atom": 18.3, "magnetic_order": "none", "formation_energy_with_spin_orbit_eV_per_atom": -0.57, "band_gap_with_spin_orbit_eV": 0.0, "states_at_fermi_level_with_spin_orbit_per_eV_per_atom": 0.47, "dimensions_of_bonding": 3, "is_polar": false, "nearest_neighbours_Å": {"Pt–P": 2.31, "Mg–Pt": 2.73, "Pt–Sn": 2.78}, "neighbours": {"Mg": "12 Pt (4 at 2.73 and 8 at 2.84 Å) [cuboctahedron]", "Pt1": "4 Mg at 2.73 Å and 8 Pt at 2.84 Å [cuboctahedron]", "Pt2": "1 P at 2.31 Å and 5 Sn at 2.78 Å", "Pt3": "2 P at 2.33 Å (111° apart), 6 Pt (4 at 2.73 and 2 at 2.84 Å) and 2 Mg at 2.84 Å", "Sn": "5 Pt at 2.78 Å [square pyramid]", "P": "5 Pt (1 at 2.31 and 4 at 2.33 Å)"}, "shortest_distances_of_other_pairs_Å": {"Sn–Sn": 3.53, "Mg–Mg": 3.86}, "lowest_mixture_of_other_formulas": [{"formula": "MgPt5P", "space_group": "P4/mmm", "share_of_atoms": 0.467, "formation_energy_eV_per_atom": -0.643, "structure_is_from": "the Materials Project"}, {"formula": "PtSn", "space_group": "P6_3/mmc", "share_of_atoms": 0.317, "formation_energy_eV_per_atom": -0.607, "structure_is_from": "the Materials Project"}, {"formula": "PtP2", "space_group": "Pa-3", "share_of_atoms": 0.15, "formation_energy_eV_per_atom": -0.794, "structure_is_from": "the Materials Project"}, {"formula": "Mg2Pt5Sn", "space_group": "Pbam", "share_of_atoms": 0.067, "formation_energy_eV_per_atom": -0.747, "structure_is_from": "Alexandria"}], "energy_above_that_mixture_meV_per_atom": 60}, "notes_on_the_results": {"notes": ["The formation energy is relative to hcp Mg, fcc Pt, grey Sn and black P (measured enthalpies usually start from red P or else from white P, which lies higher).", "No lower state came from starting with parallel spins."]}, "run_times": {"relaxation_and_ground_state": ["The learned potential PET-MAD, first guess at the structure, which DFT may not use (12 atoms): 11 s on 4 vCPUs (AMD EPYC).", "Our DFT code, r²SCAN single point, 5 runs (12 atoms): from 15 s (243 k-points, light settings) to 29 s (400 k-points) on 4 vCPUs (AMD EPYC), summing to 1.8 min.", "Our DFT code, r²SCAN relaxation, 2 runs (12 atoms): 9 s (400 k-points, 3 steps) and 16 s (200 k-points, 6 steps) on 16 vCPUs (AMD EPYC).", "Our DFT code, r²SCAN single point with band energies (12 atoms, 200 k-points, bands at 119 k-points): 13 s on 16 vCPUs (AMD EPYC).", "Our DFT code, r²SCAN single point with density of states (12 atoms, 81 k-points, 648-point k-mesh for the density of states): 21 s on 4 vCPUs (AMD EPYC).", "Our DFT code, r²SCAN+SOC single point with density of states (12 atoms, 81 k-points, 648-point k-mesh for the density of states): 26 s on 16 vCPUs (AMD EPYC).", "Together these used 26 vCPU-minutes."]}}